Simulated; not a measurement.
{"formula": "Rb2CdPuO6", "space_group": "Fm-3m", "property": "band gap", "method": {"name": "HSE06, without phonons or spin–orbit coupling", "program": "dft", "known_error": "We have no test on such magnets, and in our tests on four magnetic dioxides of actinides HSE06 missed the measured gap by 0.3 eV on average."}, "notes": ["HSE06 with spin–orbit coupling isn't set up here for magnets.", "Spin–orbit coupling, which is left out, splits a partly filled f shell, and may change this gap markedly.", "The remaining notes are on the crystal's structure and ground state.", "A partly filled 5f shell has several states in r²SCAN, and a calculation can end in one that is up to 0.1 eV per atom above the lowest, with another gap and another ranking of the magnetic orders.", "r²SCAN can give a metal moments that are too large, or that the real one lacks, and can choose the wrong order."], "caution": "Some of these results are doubtful; see the notes after them.", "values": {"band_gap_eV": 2.15, "gap_type": "direct", "valence_top_at": "L", "conduction_bottom_at": "L", "least_direct_gap_eV": 2.15, "band_gap_with_spin_orbit_eV": null}, "structure": {"cell": {"a": 8.511}, "sites": [["Rb", "8c", 0.25, 0.25, 0.25], ["Cd", "4a", 0, 0, 0], ["Pu", "4b", 0.5, 0.5, 0.5], ["O", "24e", 0.2682, 0, 0]], "relaxed_in": "r²SCAN", "starting_structure": "a calculated one from the Alexandria database"}, "ground_state": {"method": "r²SCAN", "program": "dft", "energy_above_hull_meV_per_atom": 64, "band_gap_eV": 0.0, "band_gap_with_spin_orbit_eV": 0.0, "magnetic_order": "ferromagnetic"}, "notes_on_the_results": {"notes": ["Both edges belong to the minority spin.", "The conduction bands are as low at Γ, to within 0.01 eV.", "The moments change markedly in HSE06: one on Pu is 0.00 μB, against 1.16 μB in r²SCAN.", "The structure was relaxed as a metal's, since r²SCAN leaves it no gap.", "The remaining notes are on the crystal's structure and ground state.", "The ground state's moments on plutonium are the spins alone, without the orbital moments that spin–orbit coupling brings. The real moments on plutonium, and their order, may be quite different, or they may vanish.", "r²SCAN puts the filled 5f levels of plutonium too high and the empty ones too low, which can close a gap, and then makes its magnetic order unreliable. Such salts are usually insulators, so the real crystal may well have a gap."]}, "run_times": {"this_property": ["HSE06 single point with band energies, 2 runs (10 atoms, 5×5×5 k-mesh, bands at 7 k-points, spin-polarised): 2.0 to 3.7 min each on 16 vCPUs.", "PBEsol+U single point, 4 runs (10 atoms, 16 k-points, spin-polarised): 7 to 11 s each on 4 vCPUs (Intel Xeon), summing to 34 s.", "PBEsol+U search for the lowest filling of the orbitals (10 atoms, 16 k-points, spin-polarised, light settings): 43 s on 4 vCPUs (Intel Xeon).", "Together these used 96 vCPU-minutes."]}}